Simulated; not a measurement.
{"formula": "Ag3ZrF7", "space_group": "Cm", "property": "spin–orbit splittings at the band edges", "method": {"name": "r²SCAN with spin–orbit coupling", "program": "dft", "known_error": "In our tests on 11 semiconductors with no atom heavier than tellurium, r²SCAN's split-off energies were typically 5% under the measured ones (in Carrier and Wei, arXiv:cond-mat/0403409), while its gaps are usually too narrow, and its spin splittings have had only one test against measurement (Sakano et al., arXiv:1205.3005)."}, "notes": ["The bands, and so the gap, were made self-consistent with spin–orbit coupling, with no atom moved.", "Coordinates of k are in the reciprocal axes of the conventional cell.", "The remaining notes are on the crystal's structure and ground state.", "r²SCAN puts Cu's and Ag's filled d levels too high, so such a compound's gap is typically 1 to 2 eV too narrow, and can close."], "structure": {"cell": {"a": 7.73, "b": 7.612, "c": 6.272, "beta": 119.99}, "sites": [["Ag", "2a", 0, 0, 0], ["Ag", "4b", 0.0103, 0.214, 0.6062], ["Zr", "2a", 0.5563, 0, 0.1073], ["F", "2a", 0.3392, 0, 0.2043], ["F", "2a", 0.6304, 0, 0.8292], ["F", "2a", 0.8697, 0, 0.2804], ["F", "4b", 0.1453, 0.2884, 0.338], ["F", "4b", 0.3651, 0.1892, 0.8626]], "relaxed_in": "r²SCAN", "starting_structure": "a calculated one from the Alexandria database"}, "values": {"r²SCAN_gap_without_the_coupling_eV": 2.11, "r²SCAN_gap_with_the_coupling_eV": 2.01, "valence_top_at": "near k = (0.04, 0.96, 0.17)", "conduction_bottom_at": "Γ", "valence_spin_splitting_meV": 43, "conduction_spin_splitting_meV": 0, "conduction_spin_splitting_coefficient_α_eV_Å": "under 0.05"}, "ground_state": {"method": "r²SCAN", "program": "dft", "energy_above_hull_meV_per_atom": 15, "magnetic_order": "none"}, "notes_on_the_results": {"notes": ["Without the coupling, the valence edge at the zone-boundary point k = (0, 1, 0) has three levels within 250 meV. With it, the second pair of levels there lies 170 meV lower than the first, and the third 301 meV lower. The closest fit to one threefold level has a split-off energy of 133 meV. That doesn't count as a value, since without the coupling another level lies only 194 meV beyond them, and may be among those pairs.", "Without the coupling, the conduction edge isn't a threefold level that lies clear of the other bands, so it gets no split-off energy.", "Spins at the valence edge: the band's two branches lie 43 meV apart. The edge is a valley away from the k-points at which time reversal makes them meet, so it has no linear coefficient. Of such points the band comes nearest to the edge at the zone-boundary point k = (0, 1, 0), 19 meV lower, near which its branches part by 2αk, with α of 0.13 eV Å roughly along [1 0 3], 0.07 along [0 1 0], and next to nothing at right angles to both.", "Spins at the conduction edge: the band's two branches lie within 1 meV of each other. Near Γ they have no splitting that is linear in k, or one with a coefficient under 0.05 eV Å. The fit gives about 0.008, which is too small to be resolved here."]}, "run_times": {"this_property": ["r²SCAN+SOC single point with band energies (11 atoms, 60 k-points, with a search for the band edges over many further k-points): 36 s on 16 vCPUs (AMD EPYC)."]}}